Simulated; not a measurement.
{"series": "Ions by the loss of X from SiMe3X, in the gas", "what_changes": "the ligand X", "about": "These values are gathered from the members' own records, and the series may have further members that aren't given here. A pair of members is compared in the methods that have both. The methods disagree on it if two put it in opposite orders, each by more than any stated margin, and it's otherwise too close to tell if one is within that margin. Signs are counted likewise. A percentage is null where the mean size is within the margin. Agreement between methods doesn't show that they're right.", "quantities": [{"quantity": "the threshold at 0 K of dissociative attachment, with the electron on what is lost, in eV", "methods_and_checks": ["A threshold is the least energy that an electron has to bring for the parts at rest, with no barrier or resonance calculated, and a negative one means that the step gives out energy. Single points in PySCF, in a triple-zeta basis with diffuse functions (quadruple zeta for CCSD(T)), on ωB97X-D3(BJ) structures, with a shared spin–orbit shift and, unless the value is vertical, zero-point energy. A member may never have been made. Each ion has the lowest form that any start reached. Other isomers weren't searched for, and may lie lower. Thresholds of attachment aren't checked against measurements."], "members": [{"member": "e⁻ + SiCpMe3 → SiMe3 + Cp⁻ (X = Cp)", "ωB97M-V": 1.52, "PBE0-D3(BJ)": 1.36, "r²SCAN-D4": 1.27, "B2GP-PLYP-D3(BJ)": 1.42, "CCSD(T)": 1.49}, {"member": "e⁻ + Si(allyl)Me3 → SiMe3 + allyl⁻ (X = allyl, allyl)", "ωB97M-V": 2.86, "PBE0-D3(BJ)": 2.68, "r²SCAN-D4": 2.55, "B2GP-PLYP-D3(BJ)": 2.77, "CCSD(T)": 2.83}, {"member": "e⁻ + SiHMe3 → SiMe3 + H⁻ (X = H)", "ωB97M-V": 3.29, "PBE0-D3(BJ)": 3.21, "r²SCAN-D4": 3.13, "B2GP-PLYP-D3(BJ)": 3.41, "CCSD(T)": 3.29}, {"member": "e⁻ + SiMe4 → SiMe3 + CH3⁻ (X = Me)", "ωB97M-V": 3.97, "PBE0-D3(BJ)": 3.86, "r²SCAN-D4": 3.75, "B2GP-PLYP-D3(BJ)": 3.9, "CCSD(T)": 3.88}, {"member": "e⁻ + SiMe3Et → SiMe3 + C2H5⁻ (X = Et)", "ωB97M-V": 4.08, "PBE0-D3(BJ)": 3.96, "r²SCAN-D4": 3.84, "B2GP-PLYP-D3(BJ)": 4.02, "CCSD(T)": 4.0}, {"member": "e⁻ + SiMe3(nPr) → SiMe3 + nPr⁻ (X = nPr, propyl)", "ωB97M-V": 3.94, "PBE0-D3(BJ)": 3.79, "r²SCAN-D4": 3.65, "B2GP-PLYP-D3(BJ)": 3.85, "CCSD(T)": 3.84}, {"member": "e⁻ + SiMe3(iPr) → SiMe3 + iPr⁻ (X = iPr, isopropyl)", "ωB97M-V": 3.97, "PBE0-D3(BJ)": 3.8, "r²SCAN-D4": 3.64, "B2GP-PLYP-D3(BJ)": 3.89, "CCSD(T)": 3.88}, {"member": "e⁻ + SiMe3(nBu) → SiMe3 + nBu⁻ (X = nBu, butyl)", "ωB97M-V": 3.92, "PBE0-D3(BJ)": 3.79, "r²SCAN-D4": 3.64, "B2GP-PLYP-D3(BJ)": 3.85, "CCSD(T)": 3.83}, {"member": "e⁻ + SiMe3(iBu) → SiMe3 + iBu⁻ (X = iBu, isobutyl)", "ωB97M-V": 3.81, "PBE0-D3(BJ)": 3.67, "r²SCAN-D4": 3.52, "B2GP-PLYP-D3(BJ)": 3.73, "CCSD(T)": 3.71}, {"member": "e⁻ + SiMe3(tBu) → SiMe3 + tBu⁻ (X = tBu, tert-butyl)", "ωB97M-V": 3.74, "PBE0-D3(BJ)": 3.52, "r²SCAN-D4": 3.33, "B2GP-PLYP-D3(BJ)": 3.61, "CCSD(T)": 3.61}, {"member": "e⁻ + SiMe3(CH2tBu) → SiMe3 + CH2tBu⁻ (X = CH2tBu, neopentyl)", "ωB97M-V": 3.74, "PBE0-D3(BJ)": 3.62, "r²SCAN-D4": 3.45, "B2GP-PLYP-D3(BJ)": 3.66, "CCSD(T)": 3.64}, {"member": "e⁻ + SiMe3(CH2Ph) → SiMe3 + CH2Ph⁻ (X = CH2Ph, benzyl)", "ωB97M-V": 2.67, "PBE0-D3(BJ)": 2.46, "r²SCAN-D4": 2.31, "B2GP-PLYP-D3(BJ)": 2.58}, {"member": "e⁻ + SiMe3(CF3) → SiMe3 + CF3⁻ (X = CF3, trifluoromethyl)", "ωB97M-V": 2.32, "PBE0-D3(BJ)": 2.27, "r²SCAN-D4": 2.19, "B2GP-PLYP-D3(BJ)": 2.28, "CCSD(T)": 2.29}, {"member": "e⁻ + SiMe3(vinyl) → SiMe3 + C2H3⁻ (X = vinyl, vinyl)", "ωB97M-V": 3.66, "PBE0-D3(BJ)": 3.59, "r²SCAN-D4": 3.49, "B2GP-PLYP-D3(BJ)": 3.66, "CCSD(T)": 3.63}, {"member": "e⁻ + SiMe3F → SiMe3 + F⁻ (X = F)", "ωB97M-V": 3.59, "PBE0-D3(BJ)": 3.39, "r²SCAN-D4": 3.43, "B2GP-PLYP-D3(BJ)": 3.46, "CCSD(T)": 3.55}, {"member": "e⁻ + SiMe3Cl → SiMe3 + Cl⁻ (X = Cl)", "ωB97M-V": 1.57, "PBE0-D3(BJ)": 1.43, "r²SCAN-D4": 1.37, "B2GP-PLYP-D3(BJ)": 1.49, "CCSD(T)": 1.51}, {"member": "e⁻ + SiMe3Br → SiMe3 + Br⁻ (X = Br)", "ωB97M-V": 1.12, "PBE0-D3(BJ)": 0.99, "r²SCAN-D4": 0.92, "B2GP-PLYP-D3(BJ)": 1.05, "CCSD(T)": 1.04}, {"member": "e⁻ + SiMe3I → SiMe3 + I⁻ (X = I)", "ωB97M-V": 0.61, "PBE0-D3(BJ)": 0.52, "r²SCAN-D4": 0.42, "B2GP-PLYP-D3(BJ)": 0.6, "CCSD(T)": 0.53}, {"member": "e⁻ + SiMe3(NCO) → SiMe3 + NCO⁻ (X = NCO, isocyanato)", "ωB97M-V": 1.94, "PBE0-D3(BJ)": 1.83, "r²SCAN-D4": 1.79, "B2GP-PLYP-D3(BJ)": 1.86, "CCSD(T)": 1.81}, {"member": "e⁻ + SiMe3(NH2) → SiMe3 + NH2⁻ (X = NH2, amido)", "ωB97M-V": 4.05, "PBE0-D3(BJ)": 3.9, "r²SCAN-D4": 3.81, "B2GP-PLYP-D3(BJ)": 3.94, "CCSD(T)": 3.92}, {"member": "e⁻ + SiMe3(NHMe) → SiMe3 + NHMe⁻ (X = NHMe, methylamido)", "ωB97M-V": 4.03, "PBE0-D3(BJ)": 3.85, "r²SCAN-D4": 3.75, "B2GP-PLYP-D3(BJ)": 3.95, "CCSD(T)": 3.94}, {"member": "e⁻ + SiMe3(NHtBu) → SiMe3 + NHtBu⁻ (X = NHtBu, tert-butylamido)", "ωB97M-V": 3.72, "PBE0-D3(BJ)": 3.54, "r²SCAN-D4": 3.39, "B2GP-PLYP-D3(BJ)": 3.61, "CCSD(T)": 3.59}, {"member": "e⁻ + SiMe3(NMe2) → SiMe3 + NMe2⁻ (X = NMe2, dimethylamido)", "ωB97M-V": 3.67, "PBE0-D3(BJ)": 3.43, "r²SCAN-D4": 3.3, "B2GP-PLYP-D3(BJ)": 3.58, "CCSD(T)": 3.61}, {"member": "e⁻ + SiMe3(NEtMe) → SiMe3 + NEtMe⁻ (X = NEtMe, ethylmethylamido)", "ωB97M-V": 3.54, "PBE0-D3(BJ)": 3.31, "r²SCAN-D4": 3.16, "B2GP-PLYP-D3(BJ)": 3.44, "CCSD(T)": 3.47}, {"member": "e⁻ + SiMe3(NEt2) → SiMe3 + NEt2⁻ (X = NEt2, diethylamido)", "ωB97M-V": 3.45, "PBE0-D3(BJ)": 3.22, "r²SCAN-D4": 3.05, "B2GP-PLYP-D3(BJ)": 3.35, "CCSD(T)": 3.37}, {"member": "e⁻ + SiMe3(NiPr2) → SiMe3 + NiPr2⁻ (X = NiPr2, diisopropylamido)", "ωB97M-V": 3.3, "PBE0-D3(BJ)": 3.08, "r²SCAN-D4": 2.89, "B2GP-PLYP-D3(BJ)": 3.18}, {"member": "e⁻ + SiMe3(NC4H8) → SiMe3 + NC4H8⁻ (X = NC4H8, pyrrolidino)", "ωB97M-V": 3.62, "PBE0-D3(BJ)": 3.39, "r²SCAN-D4": 3.22, "B2GP-PLYP-D3(BJ)": 3.51, "CCSD(T)": 3.5}, {"member": "e⁻ + SiMe3(NHSiMe3) → SiMe3 + NHSiMe3⁻ (X = NHSiMe3, trimethylsilylamido)", "ωB97M-V": 3.25, "PBE0-D3(BJ)": 3.11, "r²SCAN-D4": 2.98, "B2GP-PLYP-D3(BJ)": 3.18, "CCSD(T)": 3.12}, {"member": "e⁻ + SiMe3(OH) → SiMe3 + OH⁻ (X = OH, hydroxo)", "ωB97M-V": 3.95, "PBE0-D3(BJ)": 3.77, "r²SCAN-D4": 3.74, "B2GP-PLYP-D3(BJ)": 3.81, "CCSD(T)": 3.84}, {"member": "e⁻ + SiMe3(OMe) → SiMe3 + OCH3⁻ (X = OMe, methoxo)", "ωB97M-V": 3.61, "PBE0-D3(BJ)": 3.36, "r²SCAN-D4": 3.31, "B2GP-PLYP-D3(BJ)": 3.53, "CCSD(T)": 3.57}, {"member": "e⁻ + SiMe3(OEt) → SiMe3 + OEt⁻ (X = OEt, ethoxo)", "ωB97M-V": 3.51, "PBE0-D3(BJ)": 3.26, "r²SCAN-D4": 3.19, "B2GP-PLYP-D3(BJ)": 3.42, "CCSD(T)": 3.46}, {"member": "e⁻ + SiMe3(OiPr) → SiMe3 + OiPr⁻ (X = OiPr, isopropoxo)", "ωB97M-V": 3.44, "PBE0-D3(BJ)": 3.19, "r²SCAN-D4": 3.11, "B2GP-PLYP-D3(BJ)": 3.34, "CCSD(T)": 3.37}, {"member": "e⁻ + SiMe3(OtBu) → SiMe3 + OtBu⁻ (X = OtBu, tert-butoxo)", "ωB97M-V": 3.35, "PBE0-D3(BJ)": 3.11, "r²SCAN-D4": 3.02, "B2GP-PLYP-D3(BJ)": 3.26, "CCSD(T)": 3.27}, {"member": "e⁻ + SiMe3(OCH2CF3) → SiMe3 + OCH2CF3⁻ (X = OCH2CF3, 2,2,2-trifluoroethoxo)", "ωB97M-V": 2.75, "PBE0-D3(BJ)": 2.52, "r²SCAN-D4": 2.46, "B2GP-PLYP-D3(BJ)": 2.66}, {"member": "e⁻ + SiMe3(OPh) → SiMe3 + OPh⁻ (X = OPh, phenoxo)", "ωB97M-V": 2.21, "PBE0-D3(BJ)": 1.94, "r²SCAN-D4": 1.87, "B2GP-PLYP-D3(BJ)": 2.11}, {"member": "e⁻ + SiMe3(SH) → SiMe3 + SH⁻ (X = SH, sulfanyl)", "ωB97M-V": 1.85, "PBE0-D3(BJ)": 1.75, "r²SCAN-D4": 1.67, "B2GP-PLYP-D3(BJ)": 1.8, "CCSD(T)": 1.79}, {"member": "e⁻ + SiMe3(SMe) → SiMe3 + SMe⁻ (X = SMe, methanethiolato)", "ωB97M-V": 2.12, "PBE0-D3(BJ)": 2.04, "r²SCAN-D4": 1.95, "B2GP-PLYP-D3(BJ)": 2.08, "CCSD(T)": 2.07}, {"member": "e⁻ + SiMe3(StBu) → SiMe3 + StBu⁻ (X = StBu, tert-butanethiolato)", "ωB97M-V": 1.88, "PBE0-D3(BJ)": 1.8, "r²SCAN-D4": 1.68, "B2GP-PLYP-D3(BJ)": 1.84, "CCSD(T)": 1.8}, {"member": "e⁻ + SiMe3(O2CH) → SiMe3 + O2CH⁻ (X = O2CH, formato)", "ωB97M-V": 2.0, "PBE0-D3(BJ)": 1.76, "r²SCAN-D4": 1.74, "B2GP-PLYP-D3(BJ)": 1.89, "CCSD(T)": 1.94}, {"member": "e⁻ + SiMe3(OAc) → SiMe3 + OAc⁻ (X = OAc, acetato)", "ωB97M-V": 2.18, "PBE0-D3(BJ)": 1.95, "r²SCAN-D4": 1.93, "B2GP-PLYP-D3(BJ)": 2.08, "CCSD(T)": 2.11}, {"member": "e⁻ + SiMe3(acac) → SiMe3 + acac⁻ (X = acac, acetylacetonato)", "ωB97M-V": 1.57, "PBE0-D3(BJ)": 1.33, "r²SCAN-D4": 1.24, "B2GP-PLYP-D3(BJ)": 1.47}, {"member": "e⁻ + SiMe3(hfac) → SiMe3 + hfac⁻ (X = hfac, hexafluoroacetylacetonato)", "ωB97M-V": 0.71, "PBE0-D3(BJ)": 0.42, "r²SCAN-D4": 0.34, "B2GP-PLYP-D3(BJ)": 0.58}, {"member": "e⁻ + SiMe3(Me-amd) → SiMe3 + Me-amd⁻ (X = Me-amd, N,N'-dimethylacetamidinato)", "ωB97M-V": 2.51, "PBE0-D3(BJ)": 2.31, "r²SCAN-D4": 2.17, "B2GP-PLYP-D3(BJ)": 2.41}, {"member": "e⁻ + SiMe3(dmae) → SiMe3 + dmae⁻ (X = dmae, 2-dimethylaminoethoxo)", "ωB97M-V": 3.37, "PBE0-D3(BJ)": 3.1, "r²SCAN-D4": 2.99, "B2GP-PLYP-D3(BJ)": 3.27}, {"member": "e⁻ + SiMe3(dmp) → SiMe3 + dmp⁻ (X = dmp, 3-dimethylaminopropyl)", "ωB97M-V": 3.86, "PBE0-D3(BJ)": 3.75, "r²SCAN-D4": 3.59, "B2GP-PLYP-D3(BJ)": 3.81}], "agreement": {"margin": 0.05, "all methods": {"on_each_member's_sign": {"agree": 45, "disagree": 0}, "on_each_pair's_order": {"agree": 903, "disagree": 14, "too_close_to_tell": 73}}, "PBE0-D3(BJ) against ωB97M-V": {"on_each_member's_sign": {"agree": 45, "disagree": 0}, "on_each_pair's_order": {"agree": 922, "disagree": 7, "too_close_to_tell": 61}, "mean_difference": -0.175, "mean_absolute_difference_as_percent_of_the_mean_size": 5.9, "mean_absolute_difference_in_changes_between_members_as_percent_of_their_mean_size": 6.8}, "r²SCAN-D4 against ωB97M-V": {"on_each_member's_sign": {"agree": 45, "disagree": 0}, "on_each_pair's_order": {"agree": 922, "disagree": 9, "too_close_to_tell": 59}, "mean_difference": -0.28, "mean_absolute_difference_as_percent_of_the_mean_size": 9.4, "mean_absolute_difference_in_changes_between_members_as_percent_of_their_mean_size": 8.4}, "B2GP-PLYP-D3(BJ) against ωB97M-V": {"on_each_member's_sign": {"agree": 45, "disagree": 0}, "on_each_pair's_order": {"agree": 927, "disagree": 4, "too_close_to_tell": 59}, "mean_difference": -0.0807, "mean_absolute_difference_as_percent_of_the_mean_size": 2.9, "mean_absolute_difference_in_changes_between_members_as_percent_of_their_mean_size": 3.7}, "CCSD(T) against ωB97M-V": {"on_each_member's_sign": {"agree": 36, "disagree": 0}, "on_each_pair's_order": {"agree": 583, "disagree": 0, "too_close_to_tell": 47}, "mean_difference": -0.0769, "mean_absolute_difference_as_percent_of_the_mean_size": 2.5, "mean_absolute_difference_in_changes_between_members_as_percent_of_their_mean_size": 3.7}}}, {"quantity": "the threshold at 0 K of dissociative ionisation, in eV", "methods_and_checks": ["A threshold is the least energy that an electron has to bring for the parts at rest, with no barrier or resonance calculated, and a negative one means that the step gives out energy. Single points in PySCF, in a triple-zeta basis with diffuse functions (quadruple zeta for CCSD(T)), on ωB97X-D3(BJ) structures, with a shared spin–orbit shift and, unless the value is vertical, zero-point energy. A member may never have been made. Each ion has the lowest form that any start reached. Other isomers weren't searched for, and may lie lower. The check that follows covers only the members that are marked as within it. On 16 measured thresholds of dissociative ionisation (of halomethanes, three hydrides and three carbonyls), ωB97M-V is off by a mean of 0.25 eV (2.1%), which passes the limit of 3% that was set beforehand, as do its trends."], "members": [{"member": "e⁻ + SiCpMe3 → SiMe3⁺ + Cp + 2 e⁻ (X = Cp)", "ωB97M-V": 9.35, "PBE0-D3(BJ)": 9.33, "r²SCAN-D4": 9.26, "B2GP-PLYP-D3(BJ)": 9.42, "CCSD(T)": 9.56}, {"member": "e⁻ + Si(allyl)Me3 → SiMe3⁺ + allyl + 2 e⁻ (X = allyl, allyl)", "ωB97M-V": 9.39, "PBE0-D3(BJ)": 9.31, "r²SCAN-D4": 9.18, "B2GP-PLYP-D3(BJ)": 9.4, "CCSD(T)": 9.56}, {"member": "e⁻ + SiHMe3 → SiMe3⁺ + H + 2 e⁻ (X = H)", "ωB97M-V": 10.1, "PBE0-D3(BJ)": 10.03, "r²SCAN-D4": 10.1, "B2GP-PLYP-D3(BJ)": 10.08, "CCSD(T)": 10.27}, {"member": "e⁻ + SiMe4 → SiMe3⁺ + CH3 + 2 e⁻ (X = Me)", "ωB97M-V": 10.07, "PBE0-D3(BJ)": 10.03, "r²SCAN-D4": 9.92, "B2GP-PLYP-D3(BJ)": 10.01, "CCSD(T)": 10.19}, {"member": "e⁻ + SiMe3Et → SiMe3⁺ + C2H5 + 2 e⁻ (X = Et)", "ωB97M-V": 9.88, "PBE0-D3(BJ)": 9.81, "r²SCAN-D4": 9.7, "B2GP-PLYP-D3(BJ)": 9.84, "CCSD(T)": 10.03}, {"member": "e⁻ + SiMe3(nPr) → SiMe3⁺ + nPr + 2 e⁻ (X = nPr, propyl)", "ωB97M-V": 9.91, "PBE0-D3(BJ)": 9.85, "r²SCAN-D4": 9.73, "B2GP-PLYP-D3(BJ)": 9.88, "CCSD(T)": 10.07}, {"member": "e⁻ + SiMe3(iPr) → SiMe3⁺ + iPr + 2 e⁻ (X = iPr, isopropyl)", "ωB97M-V": 9.73, "PBE0-D3(BJ)": 9.63, "r²SCAN-D4": 9.52, "B2GP-PLYP-D3(BJ)": 9.7, "CCSD(T)": 9.91}, {"member": "e⁻ + SiMe3(nBu) → SiMe3⁺ + nBu + 2 e⁻ (X = nBu, butyl)", "ωB97M-V": 9.94, "PBE0-D3(BJ)": 9.86, "r²SCAN-D4": 9.75, "B2GP-PLYP-D3(BJ)": 9.91, "CCSD(T)": 10.09}, {"member": "e⁻ + SiMe3(iBu) → SiMe3⁺ + iBu + 2 e⁻ (X = iBu, isobutyl)", "ωB97M-V": 9.92, "PBE0-D3(BJ)": 9.84, "r²SCAN-D4": 9.73, "B2GP-PLYP-D3(BJ)": 9.88, "CCSD(T)": 10.07}, {"member": "e⁻ + SiMe3(tBu) → SiMe3⁺ + tBu + 2 e⁻ (X = tBu, tert-butyl)", "ωB97M-V": 9.65, "PBE0-D3(BJ)": 9.51, "r²SCAN-D4": 9.39, "B2GP-PLYP-D3(BJ)": 9.63, "CCSD(T)": 9.85}, {"member": "e⁻ + SiMe3(CH2tBu) → SiMe3⁺ + CH2tBu + 2 e⁻ (X = CH2tBu, neopentyl)", "ωB97M-V": 9.91, "PBE0-D3(BJ)": 9.82, "r²SCAN-D4": 9.7, "B2GP-PLYP-D3(BJ)": 9.85, "CCSD(T)": 10.05}, {"member": "e⁻ + SiMe3(CH2Ph) → SiMe3⁺ + CH2Ph + 2 e⁻ (X = CH2Ph, benzyl)", "note": "In the reference determinant of B2GP-PLYP-D3(BJ), CH2Ph is a mixture of spins (⟨S²⟩ is 0.95, against 0.75 for a pure doublet), which makes B2GP-PLYP-D3(BJ) less sure.", "ωB97M-V": 9.59, "PBE0-D3(BJ)": 9.51, "r²SCAN-D4": 9.39, "B2GP-PLYP-D3(BJ)": 9.72}, {"member": "e⁻ + SiMe3(CF3) → SiMe3⁺ + CF3 + 2 e⁻ (X = CF3, trifluoromethyl)", "ωB97M-V": 10.2, "PBE0-D3(BJ)": 10.0, "r²SCAN-D4": 9.99, "B2GP-PLYP-D3(BJ)": 10.1, "CCSD(T)": 10.31}, {"member": "e⁻ + SiMe3(vinyl) → SiMe3⁺ + C2H3 + 2 e⁻ (X = vinyl, vinyl)", "ωB97M-V": 10.41, "PBE0-D3(BJ)": 10.35, "r²SCAN-D4": 10.25, "B2GP-PLYP-D3(BJ)": 10.42, "CCSD(T)": 10.56}, {"member": "e⁻ + Si2Me6 → SiMe3⁺ + SiMe3 + 2 e⁻ (X = SiMe3, trimethylsilyl)", "ωB97M-V": 9.54, "PBE0-D3(BJ)": 9.52, "r²SCAN-D4": 9.42, "B2GP-PLYP-D3(BJ)": 9.54, "CCSD(T)": 9.7}, {"member": "e⁻ + SiMe3F → SiMe3⁺ + F + 2 e⁻ (X = F)", "ωB97M-V": 12.98, "PBE0-D3(BJ)": 12.84, "r²SCAN-D4": 13.01, "B2GP-PLYP-D3(BJ)": 12.98, "CCSD(T)": 13.15}, {"member": "e⁻ + SiMe3Cl → SiMe3⁺ + Cl + 2 e⁻ (X = Cl)", "ωB97M-V": 11.2, "PBE0-D3(BJ)": 11.18, "r²SCAN-D4": 11.24, "B2GP-PLYP-D3(BJ)": 11.16, "CCSD(T)": 11.29}, {"member": "e⁻ + SiMe3Br → SiMe3⁺ + Br + 2 e⁻ (X = Br)", "ωB97M-V": 10.4, "PBE0-D3(BJ)": 10.49, "r²SCAN-D4": 10.54, "B2GP-PLYP-D3(BJ)": 10.45, "CCSD(T)": 10.56}, {"member": "e⁻ + SiMe3I → SiMe3⁺ + I + 2 e⁻ (X = I)", "ωB97M-V": 9.59, "PBE0-D3(BJ)": 9.73, "r²SCAN-D4": 9.71, "B2GP-PLYP-D3(BJ)": 9.67, "CCSD(T)": 9.73}, {"member": "e⁻ + SiMe3(NCO) → SiMe3⁺ + NCO + 2 e⁻ (X = NCO, isocyanato)", "ωB97M-V": 11.47, "PBE0-D3(BJ)": 11.48, "r²SCAN-D4": 11.44, "B2GP-PLYP-D3(BJ)": 11.62, "CCSD(T)": 11.65}, {"member": "e⁻ + SiMe3(NH2) → SiMe3⁺ + NH2 + 2 e⁻ (X = NH2, amido)", "ωB97M-V": 10.77, "PBE0-D3(BJ)": 10.67, "r²SCAN-D4": 10.63, "B2GP-PLYP-D3(BJ)": 10.74, "CCSD(T)": 10.9}, {"member": "e⁻ + SiMe3(NHMe) → SiMe3⁺ + NHMe + 2 e⁻ (X = NHMe, methylamido)", "ωB97M-V": 10.46, "PBE0-D3(BJ)": 10.36, "r²SCAN-D4": 10.29, "B2GP-PLYP-D3(BJ)": 10.47, "CCSD(T)": 10.64}, {"member": "e⁻ + SiMe3(NHtBu) → SiMe3⁺ + NHtBu + 2 e⁻ (X = NHtBu, tert-butylamido)", "ωB97M-V": 10.5, "PBE0-D3(BJ)": 10.38, "r²SCAN-D4": 10.31, "B2GP-PLYP-D3(BJ)": 10.5, "CCSD(T)": 10.66}, {"member": "e⁻ + SiMe3(NMe2) → SiMe3⁺ + NMe2 + 2 e⁻ (X = NMe2, dimethylamido)", "ωB97M-V": 10.18, "PBE0-D3(BJ)": 10.07, "r²SCAN-D4": 9.99, "B2GP-PLYP-D3(BJ)": 10.21, "CCSD(T)": 10.38}, {"member": "e⁻ + SiMe3(NEtMe) → SiMe3⁺ + NEtMe + 2 e⁻ (X = NEtMe, ethylmethylamido)", "ωB97M-V": 10.15, "PBE0-D3(BJ)": 10.04, "r²SCAN-D4": 9.95, "B2GP-PLYP-D3(BJ)": 10.18, "CCSD(T)": 10.36}, {"member": "e⁻ + SiMe3(NEt2) → SiMe3⁺ + NEt2 + 2 e⁻ (X = NEt2, diethylamido)", "ωB97M-V": 10.15, "PBE0-D3(BJ)": 10.03, "r²SCAN-D4": 9.95, "B2GP-PLYP-D3(BJ)": 10.19, "CCSD(T)": 10.36}, {"member": "e⁻ + SiMe3(NiPr2) → SiMe3⁺ + NiPr2 + 2 e⁻ (X = NiPr2, diisopropylamido)", "ωB97M-V": 10.08, "PBE0-D3(BJ)": 9.95, "r²SCAN-D4": 9.83, "B2GP-PLYP-D3(BJ)": 10.08}, {"member": "e⁻ + SiMe3(NC4H8) → SiMe3⁺ + NC4H8 + 2 e⁻ (X = NC4H8, pyrrolidino)", "ωB97M-V": 10.17, "PBE0-D3(BJ)": 10.05, "r²SCAN-D4": 9.96, "B2GP-PLYP-D3(BJ)": 10.21, "CCSD(T)": 10.37}, {"member": "e⁻ + SiMe3(NHSiMe3) → SiMe3⁺ + NHSiMe3 + 2 e⁻ (X = NHSiMe3, trimethylsilylamido)", "ωB97M-V": 11.08, "PBE0-D3(BJ)": 10.99, "r²SCAN-D4": 10.92, "B2GP-PLYP-D3(BJ)": 11.12, "CCSD(T)": 11.27}, {"member": "e⁻ + SiMe3(OH) → SiMe3⁺ + OH + 2 e⁻ (X = OH, hydroxo)", "ωB97M-V": 11.7, "PBE0-D3(BJ)": 11.58, "r²SCAN-D4": 11.65, "B2GP-PLYP-D3(BJ)": 11.71, "CCSD(T)": 11.88}, {"member": "e⁻ + SiMe3(OMe) → SiMe3⁺ + OCH3 + 2 e⁻ (X = OMe, methoxo)", "ωB97M-V": 11.12, "PBE0-D3(BJ)": 10.97, "r²SCAN-D4": 10.99, "B2GP-PLYP-D3(BJ)": 11.19, "CCSD(T)": 11.36}, {"member": "e⁻ + SiMe3(OEt) → SiMe3⁺ + OEt + 2 e⁻ (X = OEt, ethoxo)", "note": "OEt keeps 1 imaginary mode, of up to 64i cm⁻¹, which pushing the atoms that way didn't remove.", "ωB97M-V": 11.1, "PBE0-D3(BJ)": 10.95, "r²SCAN-D4": 10.98, "B2GP-PLYP-D3(BJ)": 11.19, "CCSD(T)": 11.37}, {"member": "e⁻ + SiMe3(OiPr) → SiMe3⁺ + OiPr + 2 e⁻ (X = OiPr, isopropoxo)", "ωB97M-V": 11.21, "PBE0-D3(BJ)": 11.06, "r²SCAN-D4": 11.08, "B2GP-PLYP-D3(BJ)": 11.28, "CCSD(T)": 11.46}, {"member": "e⁻ + SiMe3(OtBu) → SiMe3⁺ + OtBu + 2 e⁻ (X = OtBu, tert-butoxo)", "ωB97M-V": 11.18, "PBE0-D3(BJ)": 11.01, "r²SCAN-D4": 11.02, "B2GP-PLYP-D3(BJ)": 11.25, "CCSD(T)": 11.41}, {"member": "e⁻ + SiMe3(OCH2CF3) → SiMe3⁺ + OCH2CF3 + 2 e⁻ (X = OCH2CF3, 2,2,2-trifluoroethoxo)", "ωB97M-V": 11.25, "PBE0-D3(BJ)": 11.09, "r²SCAN-D4": 11.12, "B2GP-PLYP-D3(BJ)": 11.31}, {"member": "e⁻ + SiMe3(OPh) → SiMe3⁺ + OPh + 2 e⁻ (X = OPh, phenoxo)", "note": "In the reference determinant of B2GP-PLYP-D3(BJ), OPh is a mixture of spins (⟨S²⟩ is 0.97, against 0.75 for a pure doublet), which makes B2GP-PLYP-D3(BJ) less sure.", "ωB97M-V": 10.45, "PBE0-D3(BJ)": 10.33, "r²SCAN-D4": 10.32, "B2GP-PLYP-D3(BJ)": 10.68}, {"member": "e⁻ + SiMe3(SH) → SiMe3⁺ + SH + 2 e⁻ (X = SH, sulfanyl)", "ωB97M-V": 10.17, "PBE0-D3(BJ)": 10.18, "r²SCAN-D4": 10.17, "B2GP-PLYP-D3(BJ)": 10.15, "CCSD(T)": 10.29}, {"member": "e⁻ + SiMe3(SMe) → SiMe3⁺ + SMe + 2 e⁻ (X = SMe, methanethiolato)", "ωB97M-V": 9.97, "PBE0-D3(BJ)": 9.97, "r²SCAN-D4": 9.94, "B2GP-PLYP-D3(BJ)": 9.97, "CCSD(T)": 10.13}, {"member": "e⁻ + SiMe3(StBu) → SiMe3⁺ + StBu + 2 e⁻ (X = StBu, tert-butanethiolato)", "ωB97M-V": 9.97, "PBE0-D3(BJ)": 9.96, "r²SCAN-D4": 9.93, "B2GP-PLYP-D3(BJ)": 9.97, "CCSD(T)": 10.13}, {"member": "e⁻ + SiMe3(O2CH) → SiMe3⁺ + O2CH + 2 e⁻ (X = O2CH, formato)", "ωB97M-V": 11.55, "PBE0-D3(BJ)": 11.33, "r²SCAN-D4": 11.24, "B2GP-PLYP-D3(BJ)": 11.67, "CCSD(T)": 11.77}, {"member": "e⁻ + SiMe3(OAc) → SiMe3⁺ + OAc + 2 e⁻ (X = OAc, acetato)", "ωB97M-V": 11.46, "PBE0-D3(BJ)": 11.2, "r²SCAN-D4": 11.09, "B2GP-PLYP-D3(BJ)": 11.4, "CCSD(T)": 11.61}, {"member": "e⁻ + SiMe3(acac) → SiMe3⁺ + acac + 2 e⁻ (X = acac, acetylacetonato)", "ωB97M-V": 10.33, "PBE0-D3(BJ)": 10.25, "r²SCAN-D4": 10.25, "B2GP-PLYP-D3(BJ)": 10.44}, {"member": "e⁻ + SiMe3(hfac) → SiMe3⁺ + hfac + 2 e⁻ (X = hfac, hexafluoroacetylacetonato)", "ωB97M-V": 10.76, "PBE0-D3(BJ)": 10.65, "r²SCAN-D4": 10.65, "B2GP-PLYP-D3(BJ)": 10.92}, {"member": "e⁻ + SiMe3(Me-amd) → SiMe3⁺ + Me-amd + 2 e⁻ (X = Me-amd, N,N'-dimethylacetamidinato)", "ωB97M-V": 10.24, "PBE0-D3(BJ)": 10.12, "r²SCAN-D4": 10.03, "B2GP-PLYP-D3(BJ)": 10.35}, {"member": "e⁻ + SiMe3(dmae) → SiMe3⁺ + dmae + 2 e⁻ (X = dmae, 2-dimethylaminoethoxo)", "ωB97M-V": 11.15, "PBE0-D3(BJ)": 10.9, "r²SCAN-D4": 10.79, "B2GP-PLYP-D3(BJ)": 11.26}, {"member": "e⁻ + SiMe3(dmp) → SiMe3⁺ + dmp + 2 e⁻ (X = dmp, 3-dimethylaminopropyl)", "ωB97M-V": 9.95, "PBE0-D3(BJ)": 9.87, "r²SCAN-D4": 9.76, "B2GP-PLYP-D3(BJ)": 9.92}], "agreement": {"margin": 0.05, "all methods": {"on_each_member's_sign": {"agree": 46, "disagree": 0}, "on_each_pair's_order": {"agree": 910, "disagree": 31, "too_close_to_tell": 94}}, "PBE0-D3(BJ) against ωB97M-V": {"on_each_member's_sign": {"agree": 46, "disagree": 0}, "on_each_pair's_order": {"agree": 941, "disagree": 7, "too_close_to_tell": 87}, "mean_difference": -0.0924, "mean_absolute_difference_as_percent_of_the_mean_size": 1.0, "mean_absolute_difference_in_changes_between_members_as_percent_of_their_mean_size": 10.2}, "r²SCAN-D4 against ωB97M-V": {"on_each_member's_sign": {"agree": 46, "disagree": 0}, "on_each_pair's_order": {"agree": 925, "disagree": 14, "too_close_to_tell": 96}, "mean_difference": -0.142, "mean_absolute_difference_as_percent_of_the_mean_size": 1.5, "mean_absolute_difference_in_changes_between_members_as_percent_of_their_mean_size": 14.4}, "B2GP-PLYP-D3(BJ) against ωB97M-V": {"on_each_member's_sign": {"agree": 46, "disagree": 0}, "on_each_pair's_order": {"agree": 949, "disagree": 1, "too_close_to_tell": 85}, "mean_difference": 0.028, "mean_absolute_difference_as_percent_of_the_mean_size": 0.5, "mean_absolute_difference_in_changes_between_members_as_percent_of_their_mean_size": 9.5}, "CCSD(T) against ωB97M-V": {"on_each_member's_sign": {"agree": 37, "disagree": 0}, "on_each_pair's_order": {"agree": 615, "disagree": 2, "too_close_to_tell": 49}, "mean_difference": 0.174, "mean_absolute_difference_as_percent_of_the_mean_size": 1.7, "mean_absolute_difference_in_changes_between_members_as_percent_of_their_mean_size": 5.2}}}, {"quantity": "the threshold at 0 K of dissociative attachment, with the electron on what remains, in eV", "methods_and_checks": ["A threshold is the least energy that an electron has to bring for the parts at rest, with no barrier or resonance calculated, and a negative one means that the step gives out energy. Single points in PySCF, in a triple-zeta basis with diffuse functions (quadruple zeta for CCSD(T)), on ωB97X-D3(BJ) structures, with a shared spin–orbit shift and, unless the value is vertical, zero-point energy. A member may never have been made. Each ion has the lowest form that any start reached. Other isomers weren't searched for, and may lie lower. Thresholds of attachment aren't checked against measurements."], "members": [{"member": "e⁻ + SiCpMe3 → SiMe3⁻ + Cp (X = Cp)", "ωB97M-V": 2.38, "PBE0-D3(BJ)": 2.38, "r²SCAN-D4": 2.28, "B2GP-PLYP-D3(BJ)": 2.48, "CCSD(T)": 2.39}, {"member": "e⁻ + Si(allyl)Me3 → SiMe3⁻ + allyl (X = allyl, allyl)", "ωB97M-V": 2.42, "PBE0-D3(BJ)": 2.36, "r²SCAN-D4": 2.2, "B2GP-PLYP-D3(BJ)": 2.46, "CCSD(T)": 2.39}, {"member": "e⁻ + SiHMe3 → SiMe3⁻ + H (X = H)", "ωB97M-V": 3.13, "PBE0-D3(BJ)": 3.08, "r²SCAN-D4": 3.12, "B2GP-PLYP-D3(BJ)": 3.14, "CCSD(T)": 3.09}, {"member": "e⁻ + SiMe4 → SiMe3⁻ + CH3 (X = Me)", "ωB97M-V": 3.1, "PBE0-D3(BJ)": 3.07, "r²SCAN-D4": 2.94, "B2GP-PLYP-D3(BJ)": 3.08, "CCSD(T)": 3.02}, {"member": "e⁻ + SiMe3Et → SiMe3⁻ + C2H5 (X = Et)", "ωB97M-V": 2.91, "PBE0-D3(BJ)": 2.86, "r²SCAN-D4": 2.72, "B2GP-PLYP-D3(BJ)": 2.91, "CCSD(T)": 2.86}, {"member": "e⁻ + SiMe3(nPr) → SiMe3⁻ + nPr (X = nPr, propyl)", "ωB97M-V": 2.94, "PBE0-D3(BJ)": 2.89, "r²SCAN-D4": 2.76, "B2GP-PLYP-D3(BJ)": 2.94, "CCSD(T)": 2.9}, {"member": "e⁻ + SiMe3(iPr) → SiMe3⁻ + iPr (X = iPr, isopropyl)", "ωB97M-V": 2.76, "PBE0-D3(BJ)": 2.68, "r²SCAN-D4": 2.54, "B2GP-PLYP-D3(BJ)": 2.77, "CCSD(T)": 2.74}, {"member": "e⁻ + SiMe3(nBu) → SiMe3⁻ + nBu (X = nBu, butyl)", "ωB97M-V": 2.97, "PBE0-D3(BJ)": 2.91, "r²SCAN-D4": 2.77, "B2GP-PLYP-D3(BJ)": 2.97, "CCSD(T)": 2.92}, {"member": "e⁻ + SiMe3(iBu) → SiMe3⁻ + iBu (X = iBu, isobutyl)", "ωB97M-V": 2.95, "PBE0-D3(BJ)": 2.89, "r²SCAN-D4": 2.75, "B2GP-PLYP-D3(BJ)": 2.94, "CCSD(T)": 2.9}, {"member": "e⁻ + SiMe3(tBu) → SiMe3⁻ + tBu (X = tBu, tert-butyl)", "ωB97M-V": 2.68, "PBE0-D3(BJ)": 2.56, "r²SCAN-D4": 2.42, "B2GP-PLYP-D3(BJ)": 2.7, "CCSD(T)": 2.68}, {"member": "e⁻ + SiMe3(CH2tBu) → SiMe3⁻ + CH2tBu (X = CH2tBu, neopentyl)", "ωB97M-V": 2.94, "PBE0-D3(BJ)": 2.87, "r²SCAN-D4": 2.72, "B2GP-PLYP-D3(BJ)": 2.92, "CCSD(T)": 2.88}, {"member": "e⁻ + SiMe3(CH2Ph) → SiMe3⁻ + CH2Ph (X = CH2Ph, benzyl)", "note": "In the reference determinant of B2GP-PLYP-D3(BJ), CH2Ph is a mixture of spins (⟨S²⟩ is 0.95, against 0.75 for a pure doublet), which makes B2GP-PLYP-D3(BJ) less sure.", "ωB97M-V": 2.62, "PBE0-D3(BJ)": 2.56, "r²SCAN-D4": 2.41, "B2GP-PLYP-D3(BJ)": 2.78}, {"member": "e⁻ + SiMe3(CF3) → SiMe3⁻ + CF3 (X = CF3, trifluoromethyl)", "ωB97M-V": 3.23, "PBE0-D3(BJ)": 3.05, "r²SCAN-D4": 3.01, "B2GP-PLYP-D3(BJ)": 3.16, "CCSD(T)": 3.14}, {"member": "e⁻ + SiMe3(vinyl) → SiMe3⁻ + C2H3 (X = vinyl, vinyl)", "ωB97M-V": 3.44, "PBE0-D3(BJ)": 3.4, "r²SCAN-D4": 3.27, "B2GP-PLYP-D3(BJ)": 3.49, "CCSD(T)": 3.39}, {"member": "e⁻ + Si2Me6 → SiMe3⁻ + SiMe3 (X = SiMe3, trimethylsilyl)", "ωB97M-V": 2.57, "PBE0-D3(BJ)": 2.57, "r²SCAN-D4": 2.45, "B2GP-PLYP-D3(BJ)": 2.61, "CCSD(T)": 2.53}, {"member": "e⁻ + SiMe3F → SiMe3⁻ + F (X = F)", "ωB97M-V": 6.01, "PBE0-D3(BJ)": 5.89, "r²SCAN-D4": 6.03, "B2GP-PLYP-D3(BJ)": 6.04, "CCSD(T)": 5.98}, {"member": "e⁻ + SiMe3Cl → SiMe3⁻ + Cl (X = Cl)", "ωB97M-V": 4.23, "PBE0-D3(BJ)": 4.23, "r²SCAN-D4": 4.26, "B2GP-PLYP-D3(BJ)": 4.22, "CCSD(T)": 4.12}, {"member": "e⁻ + SiMe3Br → SiMe3⁻ + Br (X = Br)", "ωB97M-V": 3.43, "PBE0-D3(BJ)": 3.54, "r²SCAN-D4": 3.57, "B2GP-PLYP-D3(BJ)": 3.52, "CCSD(T)": 3.39}, {"member": "e⁻ + SiMe3I → SiMe3⁻ + I (X = I)", "ωB97M-V": 2.62, "PBE0-D3(BJ)": 2.77, "r²SCAN-D4": 2.73, "B2GP-PLYP-D3(BJ)": 2.74, "CCSD(T)": 2.56}, {"member": "e⁻ + SiMe3(NCO) → SiMe3⁻ + NCO (X = NCO, isocyanato)", "ωB97M-V": 4.5, "PBE0-D3(BJ)": 4.52, "r²SCAN-D4": 4.46, "B2GP-PLYP-D3(BJ)": 4.69, "CCSD(T)": 4.47}, {"member": "e⁻ + SiMe3(NH2) → SiMe3⁻ + NH2 (X = NH2, amido)", "ωB97M-V": 3.8, "PBE0-D3(BJ)": 3.72, "r²SCAN-D4": 3.66, "B2GP-PLYP-D3(BJ)": 3.81, "CCSD(T)": 3.73}, {"member": "e⁻ + SiMe3(NHMe) → SiMe3⁻ + NHMe (X = NHMe, methylamido)", "ωB97M-V": 3.49, "PBE0-D3(BJ)": 3.41, "r²SCAN-D4": 3.32, "B2GP-PLYP-D3(BJ)": 3.53, "CCSD(T)": 3.46}, {"member": "e⁻ + SiMe3(NHtBu) → SiMe3⁻ + NHtBu (X = NHtBu, tert-butylamido)", "ωB97M-V": 3.53, "PBE0-D3(BJ)": 3.43, "r²SCAN-D4": 3.33, "B2GP-PLYP-D3(BJ)": 3.57, "CCSD(T)": 3.49}, {"member": "e⁻ + SiMe3(NMe2) → SiMe3⁻ + NMe2 (X = NMe2, dimethylamido)", "ωB97M-V": 3.21, "PBE0-D3(BJ)": 3.12, "r²SCAN-D4": 3.01, "B2GP-PLYP-D3(BJ)": 3.27, "CCSD(T)": 3.21}, {"member": "e⁻ + SiMe3(NEtMe) → SiMe3⁻ + NEtMe (X = NEtMe, ethylmethylamido)", "ωB97M-V": 3.18, "PBE0-D3(BJ)": 3.08, "r²SCAN-D4": 2.97, "B2GP-PLYP-D3(BJ)": 3.24, "CCSD(T)": 3.18}, {"member": "e⁻ + SiMe3(NEt2) → SiMe3⁻ + NEt2 (X = NEt2, diethylamido)", "ωB97M-V": 3.18, "PBE0-D3(BJ)": 3.08, "r²SCAN-D4": 2.97, "B2GP-PLYP-D3(BJ)": 3.25, "CCSD(T)": 3.19}, {"member": "e⁻ + SiMe3(NiPr2) → SiMe3⁻ + NiPr2 (X = NiPr2, diisopropylamido)", "ωB97M-V": 3.11, "PBE0-D3(BJ)": 2.99, "r²SCAN-D4": 2.86, "B2GP-PLYP-D3(BJ)": 3.15}, {"member": "e⁻ + SiMe3(NC4H8) → SiMe3⁻ + NC4H8 (X = NC4H8, pyrrolidino)", "ωB97M-V": 3.2, "PBE0-D3(BJ)": 3.09, "r²SCAN-D4": 2.98, "B2GP-PLYP-D3(BJ)": 3.27, "CCSD(T)": 3.2}, {"member": "e⁻ + SiMe3(NHSiMe3) → SiMe3⁻ + NHSiMe3 (X = NHSiMe3, trimethylsilylamido)", "ωB97M-V": 4.11, "PBE0-D3(BJ)": 4.04, "r²SCAN-D4": 3.94, "B2GP-PLYP-D3(BJ)": 4.19, "CCSD(T)": 4.1}, {"member": "e⁻ + SiMe3(OH) → SiMe3⁻ + OH (X = OH, hydroxo)", "ωB97M-V": 4.73, "PBE0-D3(BJ)": 4.63, "r²SCAN-D4": 4.67, "B2GP-PLYP-D3(BJ)": 4.77, "CCSD(T)": 4.71}, {"member": "e⁻ + SiMe3(OMe) → SiMe3⁻ + OCH3 (X = OMe, methoxo)", "ωB97M-V": 4.15, "PBE0-D3(BJ)": 4.02, "r²SCAN-D4": 4.02, "B2GP-PLYP-D3(BJ)": 4.25, "CCSD(T)": 4.19}, {"member": "e⁻ + SiMe3(OEt) → SiMe3⁻ + OEt (X = OEt, ethoxo)", "note": "OEt keeps 1 imaginary mode, of up to 64i cm⁻¹, which pushing the atoms that way didn't remove.", "ωB97M-V": 4.13, "PBE0-D3(BJ)": 4.0, "r²SCAN-D4": 4.0, "B2GP-PLYP-D3(BJ)": 4.25, "CCSD(T)": 4.2}, {"member": "e⁻ + SiMe3(OiPr) → SiMe3⁻ + OiPr (X = OiPr, isopropoxo)", "ωB97M-V": 4.24, "PBE0-D3(BJ)": 4.11, "r²SCAN-D4": 4.1, "B2GP-PLYP-D3(BJ)": 4.35, "CCSD(T)": 4.29}, {"member": "e⁻ + SiMe3(OtBu) → SiMe3⁻ + OtBu (X = OtBu, tert-butoxo)", "ωB97M-V": 4.21, "PBE0-D3(BJ)": 4.06, "r²SCAN-D4": 4.05, "B2GP-PLYP-D3(BJ)": 4.31, "CCSD(T)": 4.24}, {"member": "e⁻ + SiMe3(OCH2CF3) → SiMe3⁻ + OCH2CF3 (X = OCH2CF3, 2,2,2-trifluoroethoxo)", "ωB97M-V": 4.28, "PBE0-D3(BJ)": 4.13, "r²SCAN-D4": 4.14, "B2GP-PLYP-D3(BJ)": 4.38}, {"member": "e⁻ + SiMe3(OPh) → SiMe3⁻ + OPh (X = OPh, phenoxo)", "note": "In the reference determinant of B2GP-PLYP-D3(BJ), OPh is a mixture of spins (⟨S²⟩ is 0.97, against 0.75 for a pure doublet), which makes B2GP-PLYP-D3(BJ) less sure.", "ωB97M-V": 3.48, "PBE0-D3(BJ)": 3.38, "r²SCAN-D4": 3.35, "B2GP-PLYP-D3(BJ)": 3.74}, {"member": "e⁻ + SiMe3(SH) → SiMe3⁻ + SH (X = SH, sulfanyl)", "ωB97M-V": 3.2, "PBE0-D3(BJ)": 3.23, "r²SCAN-D4": 3.19, "B2GP-PLYP-D3(BJ)": 3.21, "CCSD(T)": 3.12}, {"member": "e⁻ + SiMe3(SMe) → SiMe3⁻ + SMe (X = SMe, methanethiolato)", "ωB97M-V": 3.0, "PBE0-D3(BJ)": 3.02, "r²SCAN-D4": 2.96, "B2GP-PLYP-D3(BJ)": 3.04, "CCSD(T)": 2.96}, {"member": "e⁻ + SiMe3(StBu) → SiMe3⁻ + StBu (X = StBu, tert-butanethiolato)", "ωB97M-V": 3.0, "PBE0-D3(BJ)": 3.01, "r²SCAN-D4": 2.95, "B2GP-PLYP-D3(BJ)": 3.03, "CCSD(T)": 2.96}, {"member": "e⁻ + SiMe3(O2CH) → SiMe3⁻ + O2CH (X = O2CH, formato)", "ωB97M-V": 4.58, "PBE0-D3(BJ)": 4.38, "r²SCAN-D4": 4.26, "B2GP-PLYP-D3(BJ)": 4.73, "CCSD(T)": 4.6}, {"member": "e⁻ + SiMe3(OAc) → SiMe3⁻ + OAc (X = OAc, acetato)", "ωB97M-V": 4.49, "PBE0-D3(BJ)": 4.25, "r²SCAN-D4": 4.11, "B2GP-PLYP-D3(BJ)": 4.47, "CCSD(T)": 4.44}, {"member": "e⁻ + SiMe3(acac) → SiMe3⁻ + acac (X = acac, acetylacetonato)", "ωB97M-V": 3.36, "PBE0-D3(BJ)": 3.3, "r²SCAN-D4": 3.27, "B2GP-PLYP-D3(BJ)": 3.51}, {"member": "e⁻ + SiMe3(hfac) → SiMe3⁻ + hfac (X = hfac, hexafluoroacetylacetonato)", "ωB97M-V": 3.79, "PBE0-D3(BJ)": 3.7, "r²SCAN-D4": 3.67, "B2GP-PLYP-D3(BJ)": 3.98}, {"member": "e⁻ + SiMe3(Me-amd) → SiMe3⁻ + Me-amd (X = Me-amd, N,N'-dimethylacetamidinato)", "ωB97M-V": 3.27, "PBE0-D3(BJ)": 3.17, "r²SCAN-D4": 3.05, "B2GP-PLYP-D3(BJ)": 3.42}, {"member": "e⁻ + SiMe3(dmae) → SiMe3⁻ + dmae (X = dmae, 2-dimethylaminoethoxo)", "ωB97M-V": 4.18, "PBE0-D3(BJ)": 3.95, "r²SCAN-D4": 3.81, "B2GP-PLYP-D3(BJ)": 4.32}, {"member": "e⁻ + SiMe3(dmp) → SiMe3⁻ + dmp (X = dmp, 3-dimethylaminopropyl)", "ωB97M-V": 2.98, "PBE0-D3(BJ)": 2.92, "r²SCAN-D4": 2.78, "B2GP-PLYP-D3(BJ)": 2.98}], "agreement": {"margin": 0.05, "all methods": {"on_each_member's_sign": {"agree": 46, "disagree": 0}, "on_each_pair's_order": {"agree": 911, "disagree": 31, "too_close_to_tell": 93}}, "PBE0-D3(BJ) against ωB97M-V": {"on_each_member's_sign": {"agree": 46, "disagree": 0}, "on_each_pair's_order": {"agree": 941, "disagree": 7, "too_close_to_tell": 87}, "mean_difference": -0.0741, "mean_absolute_difference_as_percent_of_the_mean_size": 2.6, "mean_absolute_difference_in_changes_between_members_as_percent_of_their_mean_size": 10.2}, "r²SCAN-D4 against ωB97M-V": {"on_each_member's_sign": {"agree": 46, "disagree": 0}, "on_each_pair's_order": {"agree": 925, "disagree": 14, "too_close_to_tell": 96}, "mean_difference": -0.15, "mean_absolute_difference_as_percent_of_the_mean_size": 4.7, "mean_absolute_difference_in_changes_between_members_as_percent_of_their_mean_size": 14.5}, "B2GP-PLYP-D3(BJ) against ωB97M-V": {"on_each_member's_sign": {"agree": 46, "disagree": 0}, "on_each_pair's_order": {"agree": 950, "disagree": 1, "too_close_to_tell": 84}, "mean_difference": 0.0624, "mean_absolute_difference_as_percent_of_the_mean_size": 2.0, "mean_absolute_difference_in_changes_between_members_as_percent_of_their_mean_size": 9.5}, "CCSD(T) against ωB97M-V": {"on_each_member's_sign": {"agree": 37, "disagree": 0}, "on_each_pair's_order": {"agree": 615, "disagree": 2, "too_close_to_tell": 49}, "mean_difference": -0.0276, "mean_absolute_difference_as_percent_of_the_mean_size": 1.2, "mean_absolute_difference_in_changes_between_members_as_percent_of_their_mean_size": 5.2}}}]}